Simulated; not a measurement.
{"formula": "Cu2GaAlSe2S2", "space_group": "C2", "property": "point defect", "of": {"defect": "S on Se's site"}, "method": {"name": "r²SCAN supercell at one k-point, searched from several starting structures in PBEsol, corrected for its size, and set against HSE06's band edges", "program": "VASP 6.6.1, with our DFT code for the band edges and the permittivity, and pydefect 0.10.1 for the correction"}, "notes": ["Charges from +2 to −2 were calculated, in a supercell of 48 atoms whose images lie 10.2 Å apart. There, at one mean-value k-point, away from Γ, VASP relaxed 17 defect structures with PBEsol, and then, with r²SCAN, the best at each charge that the defect held. A relaxation stops, often at its first step in the second functional, once it is predicted to gain under 4 meV more in the first or 8 meV in the second, and that gain is counted. One that runs out of steps may have up to 50 meV left. The size correction (after Kumagai and Oba) uses a static permittivity of 9.2 to 9.9 by axis.", "An electron that might trap itself beside it wasn't sought. Only the nearest neighbours are listed, so longer bonds may be left out.", "The remaining notes are on the crystal's structure and ground state.", "r²SCAN puts Cu's and Ag's filled d levels too high, so such a compound's gap is typically 0.6 to 1.1 eV too narrow, and can close."], "caution": "Some of these results are doubtful; see the notes after them.", "values": {"stable_charges": null, "transition_levels": null, "formation_energy_with_fermi_level_at_valence_band_top_eV": null, "formation_energy_with_fermi_level_in_mid_gap_eV": null}, "structure": {"cell": {"a": 7.705, "b": 10.788, "c": 5.462, "beta": 135.1}, "sites": [["Cu", "2a", 0, 0, 0], ["Cu", "2b", 0, 0.2795, 0.5], ["Ga", "2a", 0, 0.5131, 0], ["Al", "2b", 0, 0.7711, 0.5], ["Se", "4c", 0.2442, 0.1417, 0.9971], ["S", "4c", 0.249, 0.8897, 0.5072]], "relaxed_in": "r²SCAN", "starting_structure": "a calculated one from the Materials Project"}, "ground_state": {"method": "r²SCAN", "program": "our DFT code", "energy_above_hull_meV_per_atom": 30, "magnetic_order": "none"}, "notes_on_the_results": {"notes": ["The band edges are HSE06's, by our DFT code, 2.2 eV apart. Aligned by the mean electrostatic potential, HSE06's valence-band top lies 0.70 eV below r²SCAN's, and its conduction-band bottom 0.13 eV above r²SCAN's, whose gap is 1.34 eV with the supercell's settings. Unless it is said below, a deep level stays put while those edges move, so its depth changes by that edge's shift.", "The defect's levels aren't settled, since at a charge of −2 the whole cell rearranged. Started from the same rearrangement, the perfect supercell gains nothing that matters in PBEsol, so the rearrangement is the defect's own, and reaches too far for this cell.", "The study goes on without counting those runs of the defect, so none of the numbers below is settled. The states that are counted give no level in the gap.", "At a charge of 0, it has 1 Al at 2.28 Å, 2 Cu at 2.31 Å and 1 Ga at 2.32 Å, where Se had 1 Al at 2.39 Å, 1 Ga at 2.40 Å and 2 Cu at 2.43 Å.", "Formation energy, not settled: −0.07 eV with the Fermi level in mid-gap (−0.07 eV at the valence-band top and −0.07 eV at the conduction-band bottom), under the conditions of growth that favour the defect most, with chemical potentials, counted from the elements at 0 K, of −0.27 eV for S and 0.00 eV for Se, in equilibrium with solid CuGaSe₂ from the Materials Project and solid CuGaS₂ from the Materials Project. Under the conditions that favour it least, it costs 0.16 eV more. Where the energy is below zero, the defect would form until it had moved the Fermi level. These energies put the crystal 30 meV per atom above its competing phases of other formulas, which is within the functional's error, so it is taken as level with them, which narrows the chemical potentials' range or fixes them.", "At a charge of −2 at least one starting structure didn't settle, or rearranged the whole cell, and is left out.", "These further numbers aren't settled. Another state at a charge of −2 isn't counted, since the whole cell rearranged. If it is counted, then by r²SCAN's own states, at 0, −1 and −2, the uncounted state at a charge of −2 misses being stable by 0.44 eV."], "on_the_method": {"known_error": "This sort of defect wasn't checked systematically, but donors' levels deeper than 0.1 eV were 0.4 eV from measured ones on average, and anion vacancies' 0.6 eV; formation energies were 0.5 eV off for Schottky and Frenkel pairs, nearly all in halides, and a like calculation of neutral oxygen vacancies was 0.8 eV off."}}, "run_times": {"this_property": ["Our DFT code, r²SCAN single point (8 atoms, 75 k-points): 11 s on 4 vCPUs (Intel Xeon 6975P-C).", "Our DFT code, HSE06 single point with band energies (8 atoms, 112 k-points, bands at 3 k-points): 2.0 min on 16 vCPUs (AMD EPYC).", "Our DFT code, r²SCAN single point with band energies (8 atoms, 128 k-points, bands at 4 k-points): 14 s on 4 vCPUs (AMD EPYC).", "Our DFT code, r²SCAN DFPT Γ-point phonons, permittivity and Born charges with their ground state (8 atoms, 128 k-points, further k-points of its own for the field's response): 93 s on 16 vCPUs (AMD EPYC).", "pydefect, finite-size charge corrections, 16 runs: 2 to 3 s each on 4 vCPUs, summing to 39 s.", "Its runs, timed or not, include those on the perfect crystal, and any on an element, but not those behind its hull of competing phases."]}}